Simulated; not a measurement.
{"material": "amorphous Tm₀.₉Mg₀.₁O₁.₄₅ on 4H-SiC", "family": "amorphous insulators on GaN and silicon carbide", "design": {"channel": "4H-SiC", "host": "Tm", "guest": "Mg", "share": 0.1, "nitrogen": 0}, "what": "band alignment of amorphous Tm₀.₉Mg₀.₁O₁.₄₅ on 4H-SiC(0001)", "method": "The line-up is the mean of 10 stacks in r²SCAN, and the insulator's edges are the median of 6 vibrating cells in dielectric-dependent PBE0. All were quenched with the learned potential PET-MAD. The channel's edges are HSE06's, with spin–orbit coupling. The code is our DFT code, but for the channel's lattice and spin–orbit shift and the permittivity, which are VASP's. The interfaces are abrupt, with no interlayer. A stack has a gap if r²SCAN gives it over 0.3 eV at its one k-point. The others are averaged in, and the barriers are unsound if they are the majority. The optical permittivity is from r²SCAN in VASP.", "check_against_measurements": {"summary": "Barriers for holes were compared with 18 photoemission values from three groups, mostly of simple oxides on GaN. A change of insulator within one group's values was 0.63 eV off, against 1.03 eV for predicting no change, but among the metal oxides alone it was hardly better than predicting no change. Barriers for electrons failed the same check (1.6 eV off, no better than no change), and oxynitrides, the interface's own dipole and the other properties are unchecked.", "properties": {"barrier for holes": {"bar": "missed, with an error in a change of 0.63 eV, where 0.5 was allowed and predicting no change gives 1.03", "least_change_taken_as_resolved": "0.65 eV"}}, "failed": {"barrier for electrons": "an error in a change of 1.63 eV, against a bar of 0.50 and 1.60 for predicting no change"}}, "known_limit": "Against 12 measured cases on GaN and SiC, ten of this method's conduction edges were within about 0.8 eV, as often high as low. MgO's was about 3 eV too low, and that of an oxide of Al and Ti 1.5 eV too high. So a change in the barrier for electrons between insulators was no better than predicting none. Where our DFT code holds a lanthanide's 4f shell in the core, it uses pslibrary's PAW files with an added f projector. That projector was set by agreement with VASP, so a repeat in VASP isn't wholly independent.", "caveats": ["The learned potential treated Tm as Lu. DFT has Tm with its 4f shell in the core, so the edges leave out any 4f levels.", "By our own rule, a cell is partly crystallised if its cations' strongest Bragg peak is over half a perfect crystal's. Glassy ones have 0.15 to 0.4 of it, and some lie between.", "The hybrid's gaps of these glasses can miss those of real films by about 2 eV either way. Silica's is 9.9 eV against a measured 8.9 (Afanas'ev and Stesmans, 2000), and MgO's barriers on GaN are 2.3 eV for holes and 0.1 for electrons, against a measured 1.2 and 2.8 (Supardan and colleagues, 2019)."], "percent_of_stacks_with_a_gap": 100.0, "channel_gap_ev": 3.137, "values": {"electron_barrier_ev": 0.041, "hole_barrier_ev": 2.578, "insulator_gap_ev": 5.756, "density_g_cm3": 8.542, "optical_permittivity": 3.659}, "standard_errors_of_sampling": {"electron_barrier_ev": 0.082, "hole_barrier_ev": 0.083, "insulator_gap_ev": 0.075, "density_g_cm3": 0.074, "optical_permittivity": 0.023}, "partly_crystallised_but_counted_with_the_rest": {"stacks": "3 of 10", "cells_of_the_glass": "3 of 6"}, "definitions": "The barrier for holes is the channel's valence edge less the insulator's, and that for electrons is the insulator's conduction edge less the channel's. By our own rule, the glass's valence edge passes over one filled level for every 20 anions, which in oxides usually puts it 0.2 to 0.7 eV under the highest, and with nitrogen can put it further. Its conduction edge passes over up to as many empty levels that are spread over fewer than ten atoms.", "run_times": ["r²SCAN and HSE06 on the channel's crystal in our DFT code (8 atoms): 8 s on 16 vCPUs (Intel Xeon).", "melt, quench and vibrations of the glass with PET-MAD, 6 runs (98 atoms): 1,657 to 2,097 s each on 4 vCPUs (AMD EPYC).", "r²SCAN relaxation of the glass in our DFT code, 6 runs (98 atoms): 132 to 425 s each on 16 vCPUs (AMD EPYC, Intel Xeon).", "levels of the glass in our DFT code, once with HSE06 and twice with dielectric-dependent PBE0, 6 runs (98 atoms): 225 to 449 s each on 16 vCPUs (AMD EPYC, Intel Xeon).", "melt and quench of the insulator on the channel with PET-MAD, 10 runs (273 atoms): 746 to 1,688 s each on 16 vCPUs (AMD EPYC, Intel Xeon).", "r²SCAN relaxation of the stack in our DFT code, 10 runs (369 atoms): 211 to 372 s each on 16 vCPUs (AMD EPYC, Intel Xeon)."]}